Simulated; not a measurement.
{"step": "CH3NH* → CH3* + NH*", "face": "ZrSi₂(021)", "about": "Part of a network of reactions for the thermal atomic layer deposition of ZrSi2 on itself. The slab was cut from the crystal at rev-vdW-DF2's lattice (a = 3.698, b = 14.789, c = 3.674 Å), and is 8.9 Å thick, with its lowest 56% of atoms held and Si outermost. In rev-vdW-DF2 it had the lowest surface energy, by only 2.8%, of 36 endings of 9 low-index faces that aren't polar, each in its smallest cell, at chemical potentials midway between those of the film's equilibria with its two neighbouring solids. In rev-vdW-DF2's tests of this slab with Cl, CO and an adatom, a finer k-mesh than the energies' moved an energy of adsorption by up to 0.02 eV (1.3%), a wider cell (where the site was the same) by 0.03 eV (2.3%), and more held layers by 0.10 eV (7.1%), where the percentages are of those energies' mean size. By rev-vdW-DF2's static energies this ending would take up more Si even at the film's Si-poor limit, so a lone fragment here binds to a face that would probably be partly covered.", "method": "Plane-wave PAW DFT in our DFT code. rev-vdW-DF2 made the structures and vibrations, from starts that learned potentials proposed, and r²SCAN+rVV10, optB88-vdW and RPBE are single points on those structures. optB88-vdW is close kin to rev-vdW-DF2, so their agreement shows little, and RPBE has no dispersion, so it binds large fragments too weakly. A star marks what is adsorbed. Each fragment is alone in its cell on a clean face, where a film that grows is crowded and rough. Energies are electronic, with no zero-point energy unless they say so. The slab is Zr18Si36, with its lowest 30 atoms held, in a cell of 0.92 nm² by 25 Å, with a dipole correction. Its k-mesh is 2×2 shifted for structures and 3×3 for energies, which are extrapolated from a Gaussian smearing of 0.2 eV. Each energy had a search for lower electronic states. rev-vdW-DF2's also tested for a magnet, and the other methods have spin only where it found one. Wavenumbers are with the slab held still, so by the reduced mass the stretch of a bond to one of its atoms is too low, by up to about half where that atom is much the lighter. Reactants and products are each at their lowest found, and apart, from runs that aren't among those timed here. Atoms count as bonded within 1.22 times the sum of their covalent radii plus 0.1 Å, and hollows of different stacking aren't told apart.", "search": "The learned potential PET-MAD began 18 scans and 40 guesses with the bonds half made, and refined the lowest, which it also tried at 24 other places. Another learned potential climbed from 32 copies of the lowest tops. DFT tried 2 of the lowest paths, and a lower one may exist. Moves between sites and conformers are taken to be faster than the step. One calculator jumped between all these structures, which is the likely cause of any warning on its trajectory's energy.", "known_errors": ["Against 15 barriers of small molecules on Ru, Rh, Ir and NiAl, derived from measurements (three are those of functionals that match molecular beams, one of them RPBE), the mean absolute error was 0.41 eV (46% of the mean size) in rev-vdW-DF2, 0.50 (55%) in r²SCAN+rVV10, 0.35 (39%) in optB88-vdW and 0.16 (18%) in RPBE. On average rev-vdW-DF2 put the 7 from the gas 0.56 eV (77%) too low, the 5 splittings on the surface 0.29 eV (31%) too low and the 3 recombinations 0.28 eV (22%) too high. In rev-vdW-DF2, 29 differences between them of over 0.2 eV (0.87 on average) were 58% off, and 86% had the right sign. So rev-vdW-DF2 missed our pass mark (0.2 eV and 25%, with differences under 50% off and 85% right in sign). RPBE met it. Trends between faces are barely tested. No measured case had a halogen, a precursor or a large ligand, or was on Mo or a silicide.", "A random 162 steps were searched again on PET-MAD alone, about three times as hard and from another seed. In rev-vdW-DF2 its top was over 0.1 eV lower (about 14% of a typical barrier) in 24, and that much higher in 11. Only 10 of the lower ones were converged saddles that lead to the products, and those were at most 0.5 eV lower.", "As a test of the program alone, VASP made r²SCAN+rVV10 single points on the same structures for 1099 steps of smaller fragments without spin. Its barriers differed from our DFT code's by a mean 0.004 eV (0.6% of their mean size), and by at most 0.03."], "outcome": "The top is a saddle that was converged on DFT's forces, with a negative curvature along its mode. DFT relaxations from its two sides gave the structures before and after it. Those could stop at 0.05 eV/Å, so either may be a shelf and no true minimum.", "top_above_the_reactants_eV": {"rev-vdW-DF2": 2.24, "r²SCAN+rVV10": 2.46, "optB88-vdW": 2.2, "RPBE": 2.38, "range": "0.26 eV, 11% of their mean size (0.26 eV without RPBE)"}, "reaction_energy_eV": {"rev-vdW-DF2": -0.79, "r²SCAN+rVV10": -0.84, "optB88-vdW": -0.81, "RPBE": -0.62, "range": "0.22 eV, 29% of their mean size (0.05 eV without RPBE)", "signs": "agree"}, "rates": {"about": "By transition-state theory, at kT/h over the highest in free energy of the top and the two sides, with no tunnelling, diffusion or count of equivalent paths. Where two fragments meet, a constant is per site, and is to be multiplied by both coverages. The adsorbate's atoms vibrate harmonically on a rigid slab, with imaginary modes and those under 50 cm⁻¹ raised to that, which understates the entropy of what is loosely bound.", "°C": [200, 300, 400], "forward": {"rev-vdW-DF2_zero_point_change_to_the_top_eV": -0.14, "rev-vdW-DF2_prefactor_over_the_top_at_300_°C_per_s": "1.1e+13", "log10_rate_constant_per_s": {"rev-vdW-DF2": [-9.3, -5.3, -2.5], "r²SCAN+rVV10": [-11.8, -7.3, -4.2], "optB88-vdW": [-8.9, -5.0, -2.2], "RPBE": [-10.9, -6.6, -3.6], "range": [2.9, 2.3, 2.0], "range_without_RPBE": [2.9, 2.3, 2.0]}}, "backward": {"rev-vdW-DF2_zero_point_change_to_the_top_eV": -0.02, "rev-vdW-DF2_prefactor_over_the_top_at_300_°C_per_s": "1.3e+13", "log10_rate_constant_per_s": {"rev-vdW-DF2": [-18.9, -13.3, -9.3], "r²SCAN+rVV10": [-21.9, -15.8, -11.4], "optB88-vdW": [-18.7, -13.1, -9.2], "RPBE": [-18.7, -13.1, -9.2], "range": [3.2, 2.7, 2.2], "range_without_RPBE": [3.2, 2.7, 2.2]}}}, "in_rev-vdW-DF2": {"apart": {"CH3NH*": "N to 1 Si and 1 Zr", "CH3*": "C to 1 Si and 1 Zr; H to 1 Zr", "NH*": "N to 1 Si and 2 Zr"}, "along_the_path": {"before": {"eV_against_the_top_on_the_structures_mesh": -1.44, "parting_C1–N5_Å": 1.49, "bonded": "N to 1 Si and 1 Zr"}, "top": {"eV_against_the_top_on_the_structures_mesh": 0.0, "parting_C1–N5_Å": 2.09, "bonded": "C to 1 Zr; N to 1 Si and 2 Zr"}, "after": {"eV_against_the_top_on_the_structures_mesh": -2.82, "parting_C1–N5_Å": 3.07, "bonded": "C to 1 Si and 1 Zr; H to 1 Zr; N to 1 Si and 2 Zr"}}, "at_the_top": {"bonds_to_the_slab_Å": {"C1–Zr(s)": [2.81], "N5–Si(s)": [1.78], "N5–Zr(s)": [2.32, 2.47]}, "own_bonds_Å": {"C1–H2": 1.09, "C1–H3": 1.09, "C1–H4": 1.09, "N5–H6": 1.02}, "bader_charge_e": -1.1, "bader_charges_e": {"C1": -0.09, "H2": 0.04, "H3": 0.04, "H4": 0.04, "N5": -1.52, "H6": 0.38}, "work_function_eV": {"clean": 4.95, "with_it": 4.29}, "d_band_centre_of_the_bonded_atoms_when_clean_eV": 1.31, "largest_move_of_a_slab_atom_Å": 0.32, "wavenumbers_cm-1": "601i 115 176 203 271 314 508 626 682 738 978 1046 1357 1373 2968 3096 3141 3379", "structure_Å": "C1 0.00 0.00 1.81; H2 0.37 -0.95 2.21; H3 0.81 0.66 1.48; H4 -0.78 0.51 2.38; N5 -1.39 -0.90 0.54; H6 -1.43 -1.58 1.31; Zr(s) -0.10 0.27 -0.98; Zr(s) -2.07 -2.65 -1.07; Si(s) -2.85 0.02 0.09"}}, "run_times": ["a search for a fragment's poses with the learned potential PET-MAD (60 atoms): 140 s on 16 vCPUs (Intel Xeon).", "a search for a step's saddles with the learned potential PET-MAD (60 atoms): 518 s on 16 vCPUs (Intel Xeon).", "rev-vdW-DF2 search for a saddle and its ends in our DFT code, with the learned potential PET-MAD choosing the steps (60 atoms): 356 s on 16 vCPUs (AMD EPYC).", "rev-vdW-DF2 relaxation of a slab in our DFT code (54 atoms): 18 s on 16 vCPUs (AMD EPYC).", "rev-vdW-DF2 single point on a slab in our DFT code, with a search for lower electronic states, 3 runs (54 to 60 atoms): 11 to 141 s each on 16 vCPUs (AMD EPYC).", "r²SCAN+rVV10 single point on a slab in our DFT code, with a search for lower electronic states, 2 runs (54 to 60 atoms): 77 to 105 s each on 16 vCPUs (AMD EPYC, Intel Xeon).", "optB88-vdW single point on a slab in our DFT code, with a search for lower electronic states, 2 runs (54 to 60 atoms): 46 to 50 s each on 16 vCPUs (Intel Xeon).", "RPBE single point on a slab in our DFT code, with a search for lower electronic states, 2 runs (54 to 60 atoms): 16 to 40 s each on 16 vCPUs (AMD EPYC, Intel Xeon).", "searches for saddles and their ends with a learned potential, and not DFT (60 atoms): 25 s on one shared H100.", "rev-vdW-DF2 force constants of an adsorbate by finite differences in our DFT code (60 atoms): 324 s on 16 vCPUs (Intel Xeon)."]}